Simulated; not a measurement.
{"formula": "RaCuTe2O7", "space_group": "Ama2", "property": "relaxed structure and formation energy", "method": {"name": "r²SCAN", "program": "our DFT code", "known_error": "On oxides and halides in our tests, it missed measured formation enthalpies by 0.07 eV per atom and volumes by 1% on average."}, "notes": ["A learned potential took the relaxation's first steps, and DFT finished it. No distortion of lower symmetry was looked for, except any that an order of spins or orbitals brings, so the crystal may be unstable against one.", "The values with spin–orbit coupling rest on a further run, with no atom moved and the spins started along c. All the others leave it out. In our tests on six compounds, our DFT code and VASP differed by 0.01 eV per atom on average in the coupling's effect on the formation energy.", "The hull is built from a list of measured and predicted phases of these elements, in the same method. Most of those were relaxed by a learned potential and then loosely by DFT, which in a few left the potential's cell as it was.", "In our tests the cohesive energies of 22 transition metals missed by 0.4 eV per atom on average, and a compound carries its elements' errors in proportion.", "A label such as Te1 counts that element's sites, in the structure's order.", "The formation energy is relative to bcc Ra, fcc Cu, trigonal Te and O₂ molecules.", "Our list of phases has no other structure of this formula, so none was compared.", "Nearly all the compounds of Ra from which the hull is built are copies of like elements' compounds, so a missing competing phase is likelier than usual.", "r²SCAN binds monovalent Cu in oxides too weakly against divalent Cu and the metal, by about 0.1 eV for each Cu atom in our test against measurement. So it makes Cu₂O unstable against CuO and Cu, though the real one is stable.", "Radium has no stable isotope, so this crystal is radioactive.", "Its gap is called direct or indirect in the zone of the magnetic cell, which is twice as large as the crystal's primitive cell and folds its bands.", "r²SCAN can choose the wrong magnetic order, or give one to a crystal that really has none."], "caution": "Some of these results are doubtful; see the notes after them.", "values": {"formation_energy_eV_per_atom": -1.509, "energy_above_hull_meV_per_atom": 0, "cohesive_energy_eV_per_atom": 4.22, "band_gap_eV": 1.68, "gap_is_direct": false, "least_direct_gap_eV": 1.76, "density_g_per_cm3": 6.82, "volume_Å3_per_atom": 14.53, "magnetic_order": "antiferromagnetic", "kind_of_order_is_decided_in_this_method": true, "net_moment_μB_per_formula_unit": 0.0, "formation_energy_with_spin_orbit_eV_per_atom": -1.497, "band_gap_with_spin_orbit_eV": 1.67, "dimensions_of_bonding": 3, "is_polar": true, "nearest_neighbours_Å": {"Te–O": 1.87, "Cu–O": 1.94, "Ra–O": 2.82}, "neighbours": {"Ra": "10 O at 2.82 to 3.08 Å [2 more O at 3.76 Å]", "Cu": "5 O (2 at 1.94, 2 at 1.97 and 1 at 2.33 Å) [CuO₅ square pyramid]", "Te1": "6 O at 1.90 to 1.99 Å [TeO₆ octahedron, angles 85 to 94°]", "Te2": "4 O (2 at 1.87, 1 at 2.09 and 1 at 2.13 Å)", "O1": "2 Te at 1.99 Å (134° apart)", "O2": "2 Te at 1.96 and 2.09 Å (126° apart) and 2 Ra at 3.04 Å", "O3": "2 Te at 1.92 and 2.13 Å and 1 Cu at 2.33 Å", "O4 and O5": "1 Te at 1.87 to 1.90 Å, 1 Cu at 1.94 to 1.97 Å (Te–O–Cu 124 to 127°) and 2 Ra at 2.82 to 3.08 Å"}, "shortest_distances_of_other_pairs_Å": {"Ra–Cu": 3.79}, "lowest_mixture_of_other_formulas": [{"formula": "RaTe2O6", "space_group": "Cmcm", "share_of_atoms": 0.818, "formation_energy_eV_per_atom": -1.669, "structure_is_by_analogy": true}, {"formula": "CuO", "space_group": "C2/c", "share_of_atoms": 0.182, "formation_energy_eV_per_atom": -0.771, "structure_is_from": "the Materials Project"}], "energy_above_that_mixture_meV_per_atom": -4}, "structure": {"cell": {"a": 5.512, "b": 15.976, "c": 7.259}, "sites": [["Ra", "4b", 0.25, 0.21, 0], ["Cu", "4b", 0.25, 0.1275, 0.4905], ["Te", "4b", 0.25, 0.4245, 0.7414], ["Te", "4b", 0.25, 0.4305, 0.2443], ["O", "4a", 0, 0, 0.1349], ["O", "4b", 0.25, 0.3703, 0.4997], ["O", "4b", 0.25, 0.4817, 0.9741], ["O", "8c", 0.003, 0.3475, 0.8123], ["O", "8c", 0.0068, 0.1413, 0.6871]], "relaxed_in": "r²SCAN", "before_relaxation": {"source": "a guess, made by putting other elements into another crystal's structure, with its cell estimated from like compounds, by learned potentials and a fit to DFT's volumes", "space_group": "Ama2", "cell": {"a": 5.561, "b": 15.788, "c": 7.296}, "sites": [["Ra", "4b", 0.25, 0.2075, 0], ["Cu", "4b", 0.25, 0.131, 0.4918], ["Te", "4b", 0.25, 0.424, 0.7428], ["Te", "4b", 0.25, 0.432, 0.2437], ["O", "4a", 0, 0, 0.1361], ["O", "4b", 0.25, 0.3696, 0.4992], ["O", "4b", 0.25, 0.4829, 0.9743], ["O", "8c", 0.0039, 0.345, 0.8125], ["O", "8c", 0.0051, 0.1425, 0.6885]]}}, "notes_on_the_results": {"notes": ["Through its 10 O, Ra shares edges with 4 Ra, 4 Cu and 6 Te, and corners with 2 Ra. Through its 5 O, Cu shares edges with 4 Ra, and corners with 6 Te. Through its 6 O, Te1 shares edges with 3 Ra, and corners with 3 Cu and 4 Te (Te–O–Te 126 to 134°). Through its 4 O, Te2 shares edges with 3 Ra, and corners with 3 Cu and 2 Te (Te–O–Te 126 to 129°).", "The relaxed crystal is itself among the listed phases, one built by analogy with a form of BaCuTe₂O₇.", "Without a U, the gap in r²SCAN of a compound with moments on an open d shell can be several times too narrow."]}, "run_times": {"relaxation_and_ground_state": ["The learned potential PET-MAD, first guess at the structure, which DFT may not use (22 atoms): 10 s on 4 vCPUs (Intel Xeon).", "Our DFT code, r²SCAN single point, 6 runs (22 atoms): from 35 s (36 k-points, light settings) to 2.1 min (36 k-points, spin-polarised) on 4 vCPUs (Intel Xeon), summing to 7.9 min.", "Our DFT code, r²SCAN single point, 8 runs (spin-polarised): from 23 s (44 atoms, 24 k-points, light settings) to 2.5 min (44 atoms, 60 k-points) on 16 vCPUs, summing to 10 min.", "Our DFT code, r²SCAN relaxation (22 atoms, 36 k-points, spin-polarised, 8 steps): 2.4 min on 16 vCPUs (Intel Xeon).", "Our DFT code, r²SCAN single point with band energies, 3 runs (44 atoms, spin-polarised): from 44 s (12 k-points, bands at 9 k-points) to 5.4 min (60 k-points, bands at 46 k-points) on 16 vCPUs, summing to 10 min.", "Our DFT code, r²SCAN+SOC single point with band energies (44 atoms, 12 k-points, bands at 9 k-points): 9.4 min on 16 vCPUs (Intel Xeon).", "Together these used 9.1 vCPU-hours."]}}